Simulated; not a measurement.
{"formula": "Li2Fe3SbO8", "space_group": "P6_3mc", "property": "Bader charges", "method": {"name": "r²SCAN+U (U = 2.5 eV on Fe), with Bader's analysis of the density", "program": "our DFT code", "known_error": "In our tests on over 100 crystals, our DFT code's and VASP's mean charges of an element differed by 0.01 e in the median, and by about 0.3 e at most, in perchlorates, where our DFT code's match a calculation with all the electrons."}, "notes": ["A Bader charge is not an oxidation state: in a salt it's usually smaller, and in an alloy it also counts how the atoms share the space.", "Our own script averages the atoms' charges, and gives any maximum of the density on a bond between two like atoms of a non-metal or metalloid to those atoms.", "The values leave out spin–orbit coupling.", "The remaining notes are on the crystal's structure and ground state.", "In our tests on oxides, the gap in r²SCAN with a U missed measured ones by 0.5 eV on average, and was about as often too wide as too narrow.", "r²SCAN+U can choose the wrong magnetic order, or give one to a crystal that really has none."], "caution": "The crystal's structure or ground state is in some doubt; see the notes after the results.", "values": {"mean_charges_e": {"Li": 0.9, "Fe": 1.92, "Sb": 3.03, "O": -1.32}, "mean_basin_volumes_Å3": {"Li": 3.0, "Fe": 7.6, "Sb": 9.3, "O": 13.6}}, "structure": {"cell": {"a": 5.939, "c": 9.628}, "sites": [["Li", "2a", 0, 0, 0], ["Li", "2b", "1/3", "2/3", 0.0848], ["Fe", "6c", 0.1704, 0.8296, 0.7752], ["Sb", "2b", "1/3", "2/3", 0.5014], ["O", "2a", 0, 0, 0.187], ["O", "2b", "1/3", "2/3", 0.8831], ["O", "6c", 0.1681, 0.8319, 0.3939], ["O", "6c", 0.4813, 0.5187, 0.6412]], "relaxed_in": "r²SCAN+U (U = 2.5 eV on Fe)", "starting_structure": "a calculated one from the Materials Project"}, "ground_state": {"method": "r²SCAN+U", "program": "our DFT code", "energy_above_hull_meV_per_atom": 16, "magnetic_order": "antiferromagnetic"}, "notes_on_the_results": {"notes": ["The remaining notes are on the crystal's structure and ground state.", "In its magnetic order, a distortion shifts atoms by up to 0.01 Å, which is averaged out in the structure that is given."]}, "run_times": {"this_property": ["Our DFT code, r²SCAN+U single point with Bader charges (56 atoms, 72 k-points, spin-polarised): 5.3 min on 16 vCPUs (Intel Xeon)."]}}